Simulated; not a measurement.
{"formula": "Ru3Rh3Pt", "space_group": "P6_3/m", "property": "orbital make-up of the electronic states", "method": {"name": "r²SCAN, with Löwdin's projections of the states", "program": "our DFT code", "known_error": "In our tests on 61 crystals, our DFT code and VASP agreed within 0.05 eV on a centre and 1 point on a share nine times in ten, but another choice of orbitals often changes a share by 10 to 60% of itself, and typically moves a centre by 0.1 eV, or by 0.3 for an early metal's d and 0.7 for a metal's p."}, "notes": ["Our DFT code projects the states on free atoms' orbitals, made orthogonal by Löwdin's method, and our own script averages over energy, so counts and shares are approximate.", "A shell's centre is the mean energy of the middle 80% of its filled states, over all its element's atoms, and its marks are the means around their 10% and 90% points. Its count includes its share of the bonds, so a formally empty shell has one too.", "Energies are from the Fermi level, and states are counted down to −12 eV. A shell may have gaps between its marks, so its centre is a mean and needn't be a level. Weight in a distant band can pull a mark far out, and the centre too.", "Densities of states are of both spins, and are converged to about 5%, except beside narrow peaks and in dips. Those at the Fermi level are averaged over about 0.1 eV, so beside a steep edge they take in its tail.", "The rest of the states lies in shells that aren't named, such as most elements' outer s, or in no orbital, as between the atoms. Most metals' empty p shells aren't projected on, so their neighbours' counts and shares take in part of that weight.", "These states are calculated without spin–orbit coupling, which would split Pt 5d."], "values": {"filled_shells": {"Ru 4d": {"electrons_per_atom": 7.1, "centre_eV": -3.28, "lower_mark_eV": -6.1, "upper_mark_eV": -0.8}, "Rh 4d": {"electrons_per_atom": 8.1, "centre_eV": -3.3, "lower_mark_eV": -5.7, "upper_mark_eV": -0.8}, "Pt 5d": {"electrons_per_atom": 8.7, "centre_eV": -4.59, "lower_mark_eV": -6.4, "upper_mark_eV": -1.5}}, "states_at_the_fermi_level_per_eV_per_atom": 1.23, "mean_states_per_eV_per_atom_in_ranges_from_the_fermi_level": {"−1.5 to 0 eV": 0.94, "−0.3 to 0 eV": 1.01, "0 to 0.3 eV": 1.28, "0 to 1.5 eV": 1.25}, "shares_at_the_fermi_level_percent": {"Ru 4d": 45, "Rh 4d": 41, "Pt 5d": 9, "the rest": 5}, "states_at_the_fermi_level_per_eV_per_atom_of_its_element": {"Ru 4d": 1.29, "Rh 4d": 1.19, "Pt 5d": 0.78}}, "structure": {"cell": {"a": 7.183, "c": 4.341}, "sites": [["Ru", "6h", 0.4818, 0.0976, 0.25], ["Rh", "6h", 0.0417, 0.8058, 0.25], ["Pt", "2c", "1/3", "2/3", 0.25]], "relaxed_in": "r²SCAN", "starting_structure": "a calculated one from the Alexandria database"}, "ground_state": {"method": "r²SCAN", "program": "our DFT code", "energy_above_hull_meV_per_atom": 55, "magnetic_order": "none"}, "notes_on_the_results": {"notes": ["Within 1.5 eV of the Fermi level the density of states, per eV and atom and averaged over about 0.1 eV, is highest (1.86) at +0.60 eV. It stays above half of that from −0.23 to +1.13 eV. Within 1.5 eV of the Fermi level it is lowest (0.27) at the upper end of that range."]}, "run_times": {"this_property": ["Our DFT code, r²SCAN single point with density of states (14 atoms, 288 k-points, 1,815-point k-mesh for the density of states): 28 s on 16 vCPUs (Intel Xeon)."]}}